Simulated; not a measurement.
{"property": "capture of carriers at a defect's level", "host": "Hf₀.₅Zr₀.₅O₂ in hafnia's polar orthorhombic form, with Hf and Zr in alternate (001) planes", "formula": "HfZrO4", "space_group": "Pc", "defect": "Al on a site of Zr next to C on a site of O", "symbol": "Al_Zr–C_O", "level": "(0/-1)", "lies_on": "site 1 of O's 4 kinds (1 Hf and 2 Zr at a mean 2.11 Å in the crystal)", "method": "Every value is calculated by DFT, and not measured, in our plane-wave PAW DFT code. Each is under its method's name: the screened hybrid HSE06; DD-r²SCAN, which is r²SCAN with a share of 1/ε∞ = 0.205 of unscreened exact exchange; the middle-range hybrid HISS; or plain r²SCAN, whose gap is too narrow. The cell has 144 sites, on r²SCAN's lattice, with one mean-value k-point and smooth cutoffs centred on 510 eV (HSE06 and HISS) and 540 eV (DD-r²SCAN and r²SCAN). Each charge's start came from a search of many sites, shapes and spins in r²SCAN and HSE06, on an earlier build. HSE06 relaxed those starts. To find two states that a downhill path joins, one charge's structure is then given the other charge and relaxed. Each method relaxed both states at those spins, and followed each along the line through the minima, with closed shells kept unpolarised. Lower electronic states were searched for at both minima's structures, and not at the other points. The points take a looser SCF tolerance than the default, which moved a test's energy by under 0.2 meV. Where the carrier leaves its orbital on the defect, the difference of the two curves is extended as a straight line. Levels have Kumagai and Oba's correction (Phys. Rev. B 89, 195205), and count from that method's own band edges. The ions beyond the cell are added, as a second vibration that a point charge displaces, to the relaxation energies, Huang–Rhys factors, light, barriers and cross-sections. Cross-sections follow Alkauskas, Yan and Van de Walle (Phys. Rev. B 90, 075202), on each method's anharmonic curves. All take HSE06's electron–phonon coupling with the bands within 26 meV of the edge, uncorrected for the cell's charge, and a point charge's Sommerfeld factor at HSE06's harmonic mean mass. That analysis is by our own code. There is no spin–orbit coupling, dispersion term, vibrational entropy or narrowing of the gap by vibrations.", "lab_check": {"result": "This kind missed most of the marks that were set before it was compared with measurements. Only its levels passed. The figures are HSE06's, mostly for Si, Ge and GaN, and no gate oxide or silicon nitride was checked.", "levels": "Passed in HSE06 and DD-r²SCAN, and missed in the other two. 55 of 57 were found, and missed by 0.13 eV on average (10% of the gap), and by up to 0.67. DD-r²SCAN's missed by 0.13, HISS's by 0.18 and r²SCAN's by 0.28. Differences within a host missed by 0.14 eV, which is 90% of their mean size, though those over 0.2 eV had the right sign in 93% of pairs. The only three in oxides (Ga₂O₃ and ZnO) were all about 0.4 eV too shallow (34 to 71% of their depth). HSE06's gaps of GaN and AlN are 8% too narrow, and the other hybrids' 5 to 16% too wide. Oxides' gaps may be further off.", "relaxation_energies": "Missed. 20 were too large by 0.17 eV on average (53% of the measured mean), as an offset and not a factor, and the other hybrids' were larger still. In GaN about 0.07 eV of that comes from how the measured ones are defined. Changes within a host were good to 28%, and those over 0.1 eV had the right sign in 96% of pairs. Ten phonon energies were 37% too low, largely as they leave out the ions beyond the cell.", "light": "Missed. All 16 energies were too low, by 0.45 eV on average (17%; DD-r²SCAN's missed by 12% and HISS's by 11%) and by up to 1.3 in ZnO, though changes over 0.2 eV within a host all had the right sign. Ten widths in GaN were within 11% on average, but their order was unreliable.", "cross_sections": "Missed badly. 30 of 44 got a value. The 16 that release under three times their relaxation energy were off by a median factor of 10, and by up to 10⁵. The other 14 were off by a median factor of about 6,000, and by up to 10¹⁰ or more, nearly all too low, as were all 7 at attractive centres.", "barriers": "Missed. The cross-sections' own had a value for only 11, which missed by 0.02 eV on average, or as much as their size. Of the 16 classical barriers on the curves, 8 were under 0.1 eV, and the rest were 0.12 to 2.3 eV. So a high barrier or a small cross-section here doesn't show that the real capture is slow."}, "known_error": "A random sample, of 69 levels of 25 defects, was repeated in HSE06 in a cell about twice as large, at one k-point. In gaps over 2 eV the levels moved by 0.3% of the gap on average, the relaxation energies by 1.5% of their mean and the barriers by 5% of theirs. In narrower gaps those were 1.3%, 7% and 27%, the last mostly in a few cases. Cross-sections typically moved under twofold, but at worst by over 10⁵ (in Ge). By the later, fuller set of those repeats, about one in nine distances between the minima, and one in seven Huang–Rhys factors, moved by 10% or more. Searching 26 crossings in all coordinates changed their barriers by about 20% of their mean, and lowered 5 by over 0.1 eV. In a small cell, VASP's HSE06 repeated 172 sums of the two relaxation energies to 0.3% of their mean in the wider gaps, and to 0.5% in the narrower. In one more it ended in another electronic state, and was 55% higher. A barrier that rests on an extended curve is rough. Searching 61 defects again, with three times the random moves, found a lower state at 7 of their 183 stable charges (4%).", "definitions": "Q is the mass-weighted distance along the straight line from the higher charge's minimum (x = 0) to the lower's (x = 1). A charge's relaxation energy is its energy at the other's structure above its own minimum. Its phonon energy is from the cell's curvature along Q about that minimum, and its Huang–Rhys factor counts the phonons in its relaxation. A barrier on the curves is the least classical energy at which the two states meet, with the carrier at its band's edge. Tunnelling or a crossing off the line can make a real activation energy far lower, and a repulsive centre's field adds to it. Marcus's is (released − λ)²/4λ, for the mean relaxation energy λ, where the two are within twofold. A capture is inverted if it releases more than the final charge's relaxation energy. Light's energies are vertical ones, between the level and that band's edge. They're given where they lie in the gap and both charges keep the carrier on the defect, and don't show that it glows. A width is at half height, for a Gaussian. It takes one vibration along the line for all those in the cell, and so is narrower than they would give wherever soft and stiff ones both take part. A cross-section is for direct capture by many phonons alone, into one final structure, and is the coefficient over √(3kT/m), with the density-of-states mass. It leaves out capture through excited or hydrogen-like states, other vibrations, Auger capture and light, so a real one can be far larger. The carrier is taken to be in its band, though many oxides trap holes by themselves. A host's atom between the sites, with an empty site beside it, has sometimes just swung aside by about 1 Å, with its bonds whole. A small v is a vacancy.", "notes_with_values_in_HSE06_unless_they_name_another_method": ["In this host HSE06 traps a hole with no defect, about 0.35 eV from its band's edge. So a defect binds one only by as much as its level is deeper than that.", "Some of these results are doubtful; see the notes after them."], "band_gap_eV": {"HSE06": 5.62, "DD-r²SCAN": 6.33, "HISS": 6.49, "r²SCAN": 4.47}, "level_above_valence_band_eV": {"HSE06": 4.21, "DD-r²SCAN": 4.68, "HISS": 5.01, "r²SCAN": 3.29}, "distance_between_the_minima_u½Å": {"HSE06": 3.32, "DD-r²SCAN": 3.16, "HISS": 3.14, "r²SCAN": 6.73}, "longest_move_of_an_atom_Å": {"HSE06": 0.37, "DD-r²SCAN": 0.35, "HISS": 0.33, "r²SCAN": 0.6}, "part_of_each_relaxation_energy_from_ions_beyond_the_cell_eV": 0.29, "states": [{"charge": 0, "net_spin_μB": 1, "structure_in_HSE06": "A 3-fold site of O is empty, 2.37 Å from the Al and 1.03 Å from the C.", "relaxation_energy_eV": {"HSE06": 1.28, "DD-r²SCAN": 1.3, "HISS": 1.35, "r²SCAN": 1.63}, "phonon_energy_meV": {"HSE06": 30, "DD-r²SCAN": 32, "HISS": 32, "r²SCAN": 23}, "Huang_Rhys_factor": {"HSE06": 37.0, "DD-r²SCAN": 36.0, "HISS": 36.0, "r²SCAN": 62.0}}, {"charge": -1, "net_spin_μB": 0, "structure_in_HSE06": "One Al lies 0.62 Å from a 7-fold site of Zr, with 3 O at 1.79 to 1.88 Å and 1 C at 1.91 Å. One C lies 0.68 Å from a 3-fold site of O, with 1 O at 1.67 Å, 1 Al at 1.91 Å, 1 Hf at 2.19 Å and 1 Zr at 2.74 Å. Those two atoms are 1.91 Å apart. Of the host's other atoms, these have drawn together: O–Hf from 3.28 to 2.64 Å.", "relaxation_energy_eV": {"HSE06": 1.05, "DD-r²SCAN": 1.09, "HISS": 1.14, "r²SCAN": 1.06}, "phonon_energy_meV": {"HSE06": 24, "DD-r²SCAN": 26, "HISS": 27, "r²SCAN": 30}, "Huang_Rhys_factor": {"HSE06": 35.0, "DD-r²SCAN": 34.0, "HISS": 35.0, "r²SCAN": 29.0}}], "electron_capture": {"reaction": "Al_Zr–C_O(0) + e⁻ → Al_Zr–C_O(-1)", "centre": "neutral", "energy_released_eV": {"HSE06": 1.41, "DD-r²SCAN": 1.65, "HISS": 1.49, "r²SCAN": 1.18}, "barrier_on_the_curves_eV": {"HSE06": 0.04, "HISS": 0.04, "r²SCAN": 0.01}, "Marcus's_barrier_eV": {"HSE06": 0.01, "DD-r²SCAN": 0.04, "HISS": 0.01, "r²SCAN": 0.0}, "emitted_light_eV": {"HSE06": 0.36, "DD-r²SCAN": 0.56, "HISS": 0.35, "r²SCAN": 0.12}, "absorbed_light_that_frees_the_carrier_eV": {"HSE06": 2.69, "DD-r²SCAN": 2.96, "HISS": 2.83, "r²SCAN": 2.81}, "doubts_on_the_cross_section": "With the coupling at Al_Zr–C_O(0) instead, HSE06 gives 3.8e-16 cm².", "direct_multiphonon_cross_section_at_300_K_cm²": {"HSE06": 9.4e-15, "DD-r²SCAN": 2.1e-15, "HISS": 9.1e-15}, "its_range_among_the_hybrids_in_decades": 0.7, "in_HSE06": {"coupling_eV_per_u½Å": 0.028, "coupling_taken_at": "Al_Zr–C_O(-1)", "Sommerfeld_factor_at_300_K": 1.0, "coefficient_at_300_K_cm³_per_s": 8.2e-08, "cross_section_cm²": {"150 K": 1.1e-14, "450 K": 9e-15}, "its_activation_energy_near_300_K_eV": 0.0}}, "hole_capture": {"reaction": "Al_Zr–C_O(-1) + h⁺ → Al_Zr–C_O(0)", "centre": "attractive", "energy_released_eV": {"HSE06": 4.21, "DD-r²SCAN": 4.68, "HISS": 5.01, "r²SCAN": 3.29}, "barrier_on_the_curves_eV": {"DD-r²SCAN": "over 2.5", "HISS": "over 2.5"}, "Marcus's_barrier_eV": {"HSE06": 1.98, "DD-r²SCAN": "over 2.5", "HISS": "over 2.5", "r²SCAN": 0.7}, "emitted_light_eV": {"HSE06": 2.93, "DD-r²SCAN": 3.37, "HISS": 3.66, "r²SCAN": 1.66}, "its_width_at_0_K_eV": {"HSE06": 0.53, "DD-r²SCAN": 0.54, "HISS": 0.55, "r²SCAN": 0.46}, "absorbed_light_that_frees_the_carrier_eV": {"HSE06": 5.26, "DD-r²SCAN": 5.77, "HISS": 6.14, "r²SCAN": 4.34}, "doubts_on_the_cross_section": "In HSE06 the capture releases over three times its relaxation energy, where one vibration gives far too little, and other routes usually take over. An attractive centre often captures much faster through its hydrogen-like states.", "direct_multiphonon_cross_section_at_300_K_cm²": {"HSE06": "under 1e-24", "DD-r²SCAN": "under 1e-24", "HISS": "under 1e-24"}, "in_HSE06": {"coupling_eV_per_u½Å": 0.0018, "coupling_taken_at": "Al_Zr–C_O(0)", "Sommerfeld_factor_at_300_K": 9.0}}, "agreement_between_methods": {"the_level_lies": {"in the gap's upper half": "HSE06, DD-r²SCAN, HISS and r²SCAN"}, "the_lower_barrier_on_the_curves_is": {"the electron's": "HSE06, DD-r²SCAN, HISS and r²SCAN"}, "the_electron's_capture_is": {"inverted": "HSE06, DD-r²SCAN, HISS and r²SCAN"}, "the_hole's_capture_is": {"inverted": "HSE06, DD-r²SCAN, HISS and r²SCAN"}, "range_of_λ_among_the_hybrids_as_percent_of_its_mean": 6}, "atoms_in_HSE06": {"orbital_that_takes_the_carrier": "By Löwdin's projections at x = 0.5 and one k-point, which can make like atoms differ, it has 59% on C1 (mostly p), 7% on Hf1 (mostly d) and 6% on Zr1 (mostly d), and 2% on the half of the atoms that is furthest from the defect.", "bonds_and_near_distances_that_change_most_Å_from_0_to_-1": ["Zr1–C1 3.266 → 2.736", "O1–Hf1 2.842 → 2.641", "O1–C1 1.471 → 1.668", "Hf1–C1 2.310 → 2.185", "Zr1–O10 2.262 → 2.386", "O11–Hf1 2.214 → 2.322"], "columns": "atom | place at x = 0, in Å from the defect's middle | move to x = 1, in Å | moments at x = 0 and 1, in μB | Bader charges likewise", "nearest_atoms": ["Al1 | -0.23 1.00 0.95 | 0.00 -0.03 -0.05 | 0.05 0.00 | 2.50 2.51", "C1 | -0.34 -0.27 -0.51 | 0.34 -0.11 0.07 | 0.61 0.00 | -0.79 -1.34", "O1 | -1.81 -0.24 -0.63 | 0.15 -0.08 0.00 | 0.08 0.00 | -1.27 -1.23", "O2 | 1.11 1.97 1.57 | 0.00 -0.01 -0.01 | 0.00 0.00 | -1.52 -1.51", "O3 | -0.82 0.00 2.34 | 0.00 0.03 0.01 | 0.01 0.00 | -1.50 -1.50", "O4 | -1.48 2.25 1.52 | 0.00 -0.01 -0.02 | 0.00 0.00 | -1.50 -1.49", "Hf1 | -0.03 -1.68 -2.31 | 0.01 0.05 0.09 | 0.03 0.00 | 2.69 2.65", "Zr1 | 2.44 -1.74 0.34 | -0.17 0.05 -0.02 | 0.02 0.00 | 2.71 2.66", "O5 | 1.32 -2.89 -0.98 | -0.01 -0.11 -0.01 | 0.01 0.00 | -1.40 -1.40", "O6 | 3.09 -0.03 -0.46 | 0.00 0.02 0.03 | 0.00 0.00 | -1.37 -1.37", "O7 | -0.92 -0.08 -3.17 | -0.01 -0.02 -0.05 | 0.03 0.00 | -1.36 -1.37", "O8 | 1.74 -0.68 2.04 | 0.05 -0.04 0.11 | 0.01 0.00 | -1.40 -1.39", "O9 | -1.32 -2.80 -1.00 | -0.01 -0.05 -0.01 | 0.01 0.00 | -1.38 -1.38", "O10 | 3.98 -2.73 -1.00 | -0.03 0.00 -0.03 | 0.00 0.00 | -1.39 -1.38", "O11 | -1.55 -2.74 -3.52 | -0.02 -0.02 -0.01 | 0.00 0.00 | -1.39 -1.38"]}, "curves_in_HSE06": {"columns": "x | Q in u½Å | the cell's energy in eV above its own minimum, of Al_Zr–C_O(0) | of Al_Zr–C_O(-1). Brackets mark a point that the curve leaves out, as one charge's electrons are changing their state there or before it, and a dash one that wasn't obtained.", "points": ["-1.35 | -4.47 | 2.622 | –", "-1.02 | -3.38 | 1.421 | (3.147)", "-0.69 | -2.30 | 0.621 | 2.214", "-0.36 | -1.20 | 0.159 | 1.430", "0.00 | 0.00 | 0.000 | 0.769", "0.25 | 0.83 | 0.069 | 0.431", "0.50 | 1.66 | 0.265 | 0.192", "0.75 | 2.49 | 0.574 | 0.048", "1.00 | 3.32 | 0.990 | 0.000", "1.43 | 4.74 | 1.947 | 0.153", "1.83 | 6.09 | 3.195 | 0.646", "2.17 | 7.23 | 4.625 | 1.468", "2.48 | 8.24 | 6.306 | 2.680"]}, "host_crystal": {"primitive_cell_Å": ["0.0000 5.0511 0.0000", "-0.0077 0.0000 5.0781", "5.2654 0.0000 -0.0080"], "supercell_matrix": [[-2, 1, -1], [1, -2, -1], [-1, -2, 1]], "nearest_image_Å": 12.5, "means_over_directions_in_r²SCAN": {"optical_permittivity": 4.88, "static_permittivity": 23.6, "mean_longitudinal_optical_phonon_meV": 83}, "masses_of_one_band_and_valley_in_HSE06": {"electron": {"density_of_states": 1.8, "harmonic_mean": 1.8}, "hole": {"density_of_states": 2.5, "harmonic_mean": 1.7}}}, "notes_on_the_results": {"notes_with_values_in_HSE06_unless_they_name_another_method": ["In Al_Zr–C_O(0), C has left its site.", "This Al_Zr–C_O(-1) lies 0.42 eV above the lowest that was found at that charge, and so is metastable. The level between the two charges' lowest states is at 3.79 eV from the valence band's edge.", "Al_Zr–C_O(-1) is never the lowest charge (a negative U), by at least 0.15 eV: 0 and -3 are equal at 3.64 eV from the valence band's edge, though their lowest states and its own aren't all on one kind of site.", "In r²SCAN an atom ended over 0.25 Å from its start, so the values are for another structure than HSE06's."]}, "run_times": ["HSE06 relaxation and search for lower electronic states in our DFT code, 4 runs (144 atoms): 28 to 38 s each on one H100.", "HSE06 in our DFT code: both charges' relaxations, the points of both curves, and the searches for lower electronic states (144 atoms): 208 s on one H100.", "HSE06 relaxation of the perfect supercell, and band edges in the primitive cell, in our DFT code (144 atoms): 24 s on one H200.", "HSE06 electron–phonon couplings with the band edges in our DFT code (144 atoms): 142 s on one H100.", "DD-r²SCAN in our DFT code: both charges' relaxations, the points of both curves, and the searches for lower electronic states (144 atoms): 257 s on one H100.", "DD-r²SCAN relaxation of the perfect supercell, and band edges in the primitive cell, in our DFT code (144 atoms): 24 s on one H200.", "HISS in our DFT code: both charges' relaxations, the points of both curves, and the searches for lower electronic states (144 atoms): 287 s on one H100.", "HISS relaxation of the perfect supercell, and band edges in the primitive cell, in our DFT code (144 atoms): 34 s on one H200.", "r²SCAN in our DFT code: both charges' relaxations, the points of both curves, and the searches for lower electronic states (144 atoms): 1,085 s on 32 vCPUs (Intel Xeon 6975P-C).", "r²SCAN relaxation of the perfect supercell, and band edges in the primitive cell, in our DFT code (144 atoms): 17 s on 32 vCPUs (AMD EPYC)."]}